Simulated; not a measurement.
{"material": "amorphous SiO₂/largely crystalline HfO₂ with an oxide layer of 75% Ga and 25% W", "family": "dipole layers between amorphous silica and largely crystalline hafnia", "design": {"dopant": "W", "codopant": "Ga", "share": 75}, "added_cations_1e14_per_cm2": {"Ga": 5.44, "W": 1.81}, "method": "Learned potentials made this structure. NEP89 quenched the two films, and PET-MAD relaxed them, and then, with every mass set to 25 u, melted the middle of the stack at 5000 K, held it at 3200 K for 4.5 ps, cooled it to 1400 K in 9 ps and then to 100 K, and relaxed it. r²SCAN in our DFT code at 500 eV (PAW, Γ point, dipole correction) then relaxed it for up to 12 steps, towards 0.12 eV/Å. Atoms tagged 0 stayed where the potentials put them, and those tagged 2 moved as one body. The undoped stacks' and crystalline oxides' values were calculated beforehand in our DFT code, with the same PAW files. A threshold shift is the vacuum step of a blank, which is the same stack with a layer of HfO₂, less this stack's.", "check_against_measurements": {"summary": "This method missed its check against measured shifts twice. At first, against the stack with no layer, only three of La, Al, Y, Mg and Sc had the right sign, where four were asked. The blank was brought in after that, and Ti, Ta, Sr and three lanthanides were tried, the last with Y standing in for them in the melt. Differences between layers were then 0.32 V off (root mean square), where 0.25 was allowed and predicting no change gives 0.44. Against the blank, ten of the 11 shifts were too negative, and two of the three measured as positive weren't reproduced. The most negative shift was about twice the largest reported for it, and for the four new elements with negative measured shifts, differences were no better than predicting none. So the check supports a large change's direction, and not its size. Most measured doses are unknown, and two values are inferred from abstracts. The other elements, and the gap, thickness and energy, are unchecked.", "properties": {"threshold shift": {"bar": "missed, with differences between layers 0.32 V off, where 0.25 was allowed and predicting no change gives 0.44, and two of three measured positive shifts not reproduced", "least_change_taken_as_resolved": "0.75 V"}}}, "limits": "There is no silicon channel, gate metal or fixed charge, and the layer was put at the interface by hand. The potentials have no explicit long-range electrostatics. PET-MAD's energies favour large dipoles more than r²SCAN's do, so it probably exaggerates differences between layers. The slab's free faces can set its gap. The melt's height is fixed by an assumed volume for each oxide, which the added thickness mostly repeats.", "zero_of_the_shifts": "The blank only adds HfO₂ to HfO₂, which should shift nothing, yet its vacuum step lies 0.26 ± 0.05 V from that of the stack with no layer, for an unknown cause. So the zero of these shifts is unsure by about that much, and those from the blank were mostly more negative than the measured ones.", "cells": 127, "threshold_shift_V": {"mean": 0.185, "standard_error": 0.071}, "added_thickness_angstrom": {"mean": 2.663, "standard_error": 0.025}, "slab_gap_r2SCAN_plus_HSE06_opening_eV": {"mean": 4.212, "standard_error": 0.049}, "energy_per_cation_from_crystalline_oxide_eV": {"mean": 0.264, "standard_error": 0.032}, "single_cells_shifts_V": [0.12, -1.03, -0.25, 0.32, -0.68, 0.51, 0.02, -0.02, 0.48, -0.33, -0.04, -0.4, -0.48, 1.69, -0.42, 0.15, 0.73, -0.76, 0.63, 0.19, 0.4, 1.44, 1.03, -0.07, 0.05, 0.64, -0.79, -0.4, 0.13, 0.99, -0.38, 1.06, 0.65, 0.57, -0.56, 0.51, -0.03, -0.22, -0.79, 0.07, 0.03, -0.02, 0.1, 1.61, 0.41, 1.81, 0.92, 0.67, 0.15, 1.34, 0.24, 0.95, 0.79, 0.88, 0.72, -0.44, 1.37, 1.89, 0.34, -0.6, -0.1, 0.12, -1.67, -0.42, 1.55, 0.85, 0.96, -0.4, 1.0, 0.46, 1.45, 1.46, 0.11, 0.75, -0.28, -0.63, -0.71, -1.23, -0.28, -1.11, -2.15, 0.92, -0.22, -0.57, 0.84, 1.67, 0.45, -0.96, 0.38, -0.26, 0.75, 0.37, 1.15, 0.44, 0.32, -0.75, -0.67, 1.39, -0.68, 0.03, -0.47, 0.22, -0.71, 0.33, 0.67, -1.1, -0.34, 0.01, -0.12, 1.05, -0.43, -0.35, 0.87, 1.01, 0.78, -0.19, -1.56, -0.12, -1.34, 0.02, 0.65, 1.07, 0.9, -1.43, 0.54, 0.53, 0.78], "report": "Means over 127 cells, each ± its standard error. Learned potentials melted, quenched and relaxed them, and r²SCAN relaxed their middles further.\nLeft out: 1 because an atom of the melt reached an outer face.\nThreshold shift from the blank: +0.18 ± 0.07 V. Single cells scatter by 0.80 V, with quartiles of −0.39, +0.15 and +0.76 V.\nThat is a dipole of +0.07 ± 0.03 D for each added cation, counted positive where the hafnia's side is positive.\nFrom the stack with no layer, the shift would be +0.45 ± 0.07 V. The check against measurements didn't settle which zero is better.\nFormal ionic charges on the same atoms, with no electronic screening, would give +0.26 ± 0.29 V from the blank.\nIn 4 of the cells, HSE06 at fixed atoms moves the shift by −0.03 ± 0.01 V. That isn't included.\nNo measured shift was compared for Ga.\nNo measured shift was compared for W.\nGa: effective coordination number 4.0, with Ga–O bonds of 1.86 Å. Of its oxygens, 31% also bind Si and 56% Hf. Its depths have a standard deviation of 2.0 Å.\nW: effective coordination number 4.5, with W–O bonds of 1.83 Å. Of its oxygens, 15% also bind Si and 51% Hf. Its depths have a standard deviation of 1.4 Å.\nAgainst the stack with no layer, Si–O–Si bridges change by −0.7 ± 0.2 a cell, and oxygens on just one Si by +1.6 ± 0.4. Against the blank, whose HfO₂ itself opens about two bridges, they change by +1.3 ± 0.2 and −2.5 ± 0.4.\nThickness added to the stack with no layer: +2.66 ± 0.02 Å. The melt was held 2.56 Å taller, by an assumed 35.2 Å³ for each added cation with its oxygen, so this thickness mostly repeats an input.\nGap of the whole slab: 4.21 ± 0.05 eV, against 5.10 in the blank. It is r²SCAN's mean of 3.10 eV, plus the 1.11 eV that HSE06 adds in 4 of the cells.\nIn r²SCAN the highest filled state lies 95% on O, with 36% in the two unmelted outer layers. In r²SCAN the lowest empty state lies 51% on W, 39% on O, 6% on Hf, with 2% in the two unmelted outer layers. A state's shares are as our DFT code divides it among the atoms, and another division would give other shares.\nEnergy to take in a cation from Ga₂O₃ (space group 12, relaxed in r²SCAN in VASP) and WO₃ (space group 14, relaxed in r²SCAN in VASP): +0.26 ± 0.03 eV. It includes what the fast quench leaves in the glass.\nr²SCAN's root mean square force on the melted atoms was 0.18 eV/Å before it relaxed them. The largest force left in a cell has a median of 0.10 eV/Å, and is at most 5.02.", "run_times": ["melt and quench of 2 cells with the learned potential PET-MAD, 64 runs (167 atoms): 2,090 to 6,713 s each on 4 vCPUs (AMD EPYC, Intel Xeon).", "r²SCAN relaxation in our DFT code, 127 runs (167 atoms): 114 to 1,337 s each on 16 vCPUs (AMD EPYC, Intel Xeon).", "HSE06 single point in our DFT code, 4 runs (167 atoms): 432 to 1,443 s each on 16 vCPUs (AMD EPYC, Intel Xeon)."]}